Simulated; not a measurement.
{"formula": "SrInPuO6", "space_group": "P-31c", "property": "relaxed structure and formation energy", "method": {"name": "r²SCAN", "program": "dft", "known_error": "On compounds of Pa to Cm in our tests, with or without rVV10, it missed over 50 measured formation enthalpies by 0.07 to 0.08 eV per atom and 147 volumes by 2.2% on average."}, "notes": ["A learned potential took the relaxation's first steps, and DFT finished it. No distortion of lower symmetry was looked for, except any that an order of spins or orbitals brings, so the crystal may be unstable against one.", "The values with spin–orbit coupling rest on a further run, with no atom moved and the spins started along c. All the others leave it out. With Pa to Cm we haven't tested the coupling's effect on the formation energy against measurement, and it can differ much between functionals and between programs.", "The hull is built from a list of measured and predicted phases of these elements, in the same method. Most of those were relaxed by a learned potential and then loosely by DFT, which in a few left the potential's cell as it was.", "In our tests the cohesive energies of Th to Cm missed by up to 1 eV per atom.", "The density takes Pu's mass number as 244.", "Our list of phases has no other structure of this formula, so none was compared.", "A partly filled 5f shell has several states in r²SCAN, and a calculation can end in one that is up to 0.1 eV per atom above the lowest, with another gap and another ranking of the magnetic orders.", "The moments on plutonium are the spins alone, without the orbital moment, which opposes the spin and is usually as large or larger. The real moments on plutonium, and their order, may be quite different, or they may vanish.", "Plutonium has no stable isotope, so this crystal is radioactive.", "With spin–orbit coupling a gap in r²SCAN is usually too narrow, so it needn't be nearer the real one than the gap without.", "r²SCAN can choose the wrong magnetic order, or give one to a crystal that really has none."], "caution": "Some of these results are doubtful; see the notes after them.", "values": {"formation_energy_eV_per_atom": -2.405, "energy_above_hull_meV_per_atom": 124, "cohesive_energy_eV_per_atom": 5.13, "band_gap_eV": 1.9, "gap_is_direct": true, "least_direct_gap_eV": 1.9, "density_g_per_cm3": 6.41, "volume_Å3_per_atom": 15.6, "magnetic_order": "ferromagnetic", "kind_of_order_is_decided_in_this_method": false, "net_moment_μB_per_formula_unit": 1.0, "formation_energy_with_spin_orbit_eV_per_atom": -2.479, "band_gap_with_spin_orbit_eV": 1.57, "dimensions_of_bonding": 3, "is_polar": false, "nearest_neighbours_Å": {"Pu–O": 2.01, "In–O": 2.18, "Sr–O": 2.53}, "neighbours": {"Sr": "6 O at 2.53 Å [SrO₆ octahedron, angles 87 to 93°]", "In": "6 O at 2.18 Å [InO₆ octahedron, angles 77 to 96°]", "Pu": "6 O at 2.01 Å [PuO₆ octahedron, angles 85 to 92°]", "O": "1 Pu at 2.01 Å, 1 In at 2.18 Å and 1 Sr at 2.53 Å"}, "shortest_distances_of_other_pairs_Å": {"In–Pu": 3.19}, "lowest_mixture_of_other_formulas": [{"formula": "SrPuO4", "space_group": "Pbcm", "share_of_atoms": 0.667, "formation_energy_eV_per_atom": -3.02, "structure_is_by_analogy": true}, {"formula": "In2O3", "space_group": "Ia-3", "share_of_atoms": 0.278, "formation_energy_eV_per_atom": -1.851, "structure_is_from": "the Materials Project"}, {"formula": "O2", "space_group": "C2/m", "share_of_atoms": 0.056, "formation_energy_eV_per_atom": -0.028, "structure_is_from": "the Materials Project"}], "energy_above_that_mixture_meV_per_atom": 124}, "structure": {"cell": {"a": 5.519, "c": 10.649}, "sites": [["Sr", "2b", 0, 0, 0], ["In", "2c", "1/3", "2/3", 0.25], ["Pu", "2d", "2/3", "1/3", 0.25], ["O", "12i", 0.0232, 0.3749, 0.6444]], "relaxed_in": "r²SCAN", "before_relaxation": {"source": "a calculated one from the Alexandria database", "space_group": "P-31c", "cell": {"a": 5.568, "c": 10.814}, "sites": [["Sr", "2b", 0, 0, 0], ["In", "2c", "1/3", "2/3", 0.25], ["Pu", "2d", "2/3", "1/3", 0.25], ["O", "12i", 0.0243, 0.3746, 0.6446]]}}, "notes_on_the_results": {"notes": ["The lowest orders that were compared lie within 1 meV per magnetic atom of each other, so in this method the crystal would order only below about 10 K, if at all, unless other pairs of spins couple more strongly.", "Through its 6 O, Sr shares corners with 6 In and 6 Pu. Through its 6 O, In shares edges with 3 Pu, and corners with 6 Sr. Through its 6 O, Pu shares edges with 3 In, and corners with 6 Sr.", "The formation energy is relative to fcc Sr (ferromagnetic in r²SCAN, unlike the real metal; the moments lower that metal by about 8 meV per Sr atom), tetragonal In, distorted δ-Pu (not its usual form, antiferromagnetic in r²SCAN, unlike the real metal) and O₂ molecules.", "The magnetic order is undecided, since the lowest states are too close to rank with confidence.", "The gap depends on the order: in r²SCAN and on the same k-points, another state, with opposed spins and no net moment, has a gap that is 0.06 eV wider.", "The band gap is direct, at Γ. Both edges of the gap belong to the majority spin. r²SCAN puts the filled 5f levels of plutonium too high and the empty ones too low, so the real gap may be much wider than r²SCAN's, as it was by 1.5 to 2 eV in our tests of three dioxides."]}, "run_times": {"relaxation_and_ground_state": ["The learned potential PET-OMat, first guess at the structure, which DFT may not use (18 atoms): 8 s on 4 vCPUs (AMD EPYC).", "r²SCAN single point, 5 runs (18 atoms): from 12 s (48 k-points, light settings) to 43 s (48 k-points, spin-polarised, light settings) on 4 vCPUs (Intel Xeon), summing to 2.8 min.", "r²SCAN single point, 12 runs (spin-polarised): from 17 s to 80 s (both of those: 36 atoms, 32 k-points, light settings) on 16 vCPUs, summing to 7.5 min.", "r²SCAN relaxation (18 atoms, 48 k-points, spin-polarised, 5 steps): 40 s on 16 vCPUs (Intel Xeon).", "r²SCAN single point with band energies, 2 runs (18 atoms, 196 k-points, spin-polarised): 31 s (bands at 35 k-points) and 33 s (bands at 3 k-points) on 16 vCPUs (Intel Xeon).", "r²SCAN single point with band energies (18 atoms, 32 k-points, bands at 9 k-points, spin-polarised): 39 s on 4 vCPUs (Intel Xeon).", "r²SCAN+SOC single point with band energies, 2 runs (18 atoms, 32 k-points): 84 s (bands at 9 k-points) and 9.3 min (with a search for the band edges over many further k-points) on 16 vCPUs (Intel Xeon).", "Together these used 5.6 vCPU-hours."]}}